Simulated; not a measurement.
{"material": "amorphous Zr₇₆Al₁₈Si₆ oxide", "family": "amorphous high-κ oxides", "design": {"base": "Zr", "second": "Si", "second_percent": 6, "third": "Al", "third_percent": 18, "fourth": null, "fourth_percent": 0, "nitrogen": 0}, "nominal_atomic_percent": {"Al": 6.19, "O": 65.64, "Si": 2.06, "Zr": 26.12}, "method": "One cell of this glass, which learned potentials quenched from the melt and DFT then relaxed. One cell's values scatter about the glass's. Springs kept the hot anions from pairing. So fast a quench leaves more disorder than a real glass has, and the composition may really crystallise or unmix. VASP then calculated the cells in r²SCAN+rVV10 at one k-point, without spin. A cell counts as relaxed if no force is over 0.15 eV/Å. A learned potential proposes how the ions follow a strain or a field, and directions in which it slides are pinned. That can leave one cell's modulus a fifth too high. The moduli are Voigt's averages, an upper bound. Neighbours are counted within 1.32 times the cation's usual distance to its three nearest anions, and their means are over the cations. The mean bond length averages each kind of bond's median. The formation energy is from the elements' crystals and molecules, whose runs had their own cutoff and k-meshes, with no correction. The electrons' responses are plain r²SCAN's. The spectrum is of independent electrons on a finer mesh, with the empty bands raised by HSE06's shift. Tauc's line is fitted where α is 30,000 to 200,000 per cm, and no gap is given where it ends well below the cells' lowest transitions. The index is at 633 nm, from ε∞ in a finite field, with that spectrum's dispersion.", "check_against_measurements": {"summary": "Against measurements on dense films and bulk glasses of oxides and oxynitrides, this method's mean error, and its root-mean-square error in a change, were: density 1% low and 5% (45 cases); Young's modulus 18% low and 21% (29 cases); index 1% high and 3% (34 cases); dielectric constant κ 3% low and 37% (76 cases); Tauc gap 13% low and 23% (31 cases, and 1 with no value). Over amorphous materials of all sorts, they were 1% high and 2% for 50 bond lengths, and 1% high and 13% for 53 coordination numbers. No formation energy or thermal conductivity was compared.", "properties": {"density": {"bar": "met", "least_change_taken_as_resolved": "12%"}, "Young's modulus": {"bar": "missed, with an error in a change of 21% (23% among films), against a bar of 11% and 64% for predicting no change", "least_change_taken_as_resolved": "26%"}, "refractive index": {"bar": "missed, with an error in a change of 4.1% among films, against a bar of 3.5% and 19% for predicting no change", "least_change_taken_as_resolved": "7%"}, "dielectric constant κ": {"bar": "missed, with an error in a change of 37% (45% among films), against a bar of 15% and 90% for predicting no change", "least_change_taken_as_resolved": "57%"}, "Tauc gap": {"bar": "missed, with an error in a change of 23%, against a bar of 9% and 39% for predicting no change", "least_change_taken_as_resolved": "26%"}, "mean bond length": {"bar": "missed, with an error in a change of 2.7% among films, against a bar of 2% and 22% for predicting no change", "least_change_taken_as_resolved": "4%"}, "mean coordination number": {"bar": "missed, with an error in a change of 13% (15% among films), against a bar of 10% and 69% for predicting no change", "least_change_taken_as_resolved": "17%"}}}, "known_limit": "In the comparison with measurements, five of nine films with much La or Zr had a calculated κ of 1.6 to 1.8 times the measured one, though two of LaLuO₃ had a third too little. So a rise in κ that comes from adding either may not be real.", "atoms_in_the_cell": {"Al": 6, "O": 65, "Si": 2, "Zr": 26}, "density_g_per_cm3": 4.982, "youngs_modulus_gpa": 145.417, "mean_coordination": 6.088, "mean_bond_length_angstrom": 2.077, "formation_energy_ev_per_atom": -3.555, "static_dielectric_constant": 20.057, "refractive_index": 2.082, "tauc_gap_ev": 5.23, "bulk_modulus_gpa": 138.23, "shear_modulus_gpa": 54.888, "electronic_dielectric_constant": 4.201, "hse06_gap_between_levels_at_gamma_ev": 5.136, "failures": [], "structure_from_the_learned_potential": {"cubic_cell_side_angstrom": 10.658, "positions_angstrom": {"Al": [[2.643, 4.507, 6.155], [0.344, 6.341, 1.42], [2.631, 1.992, 5.338], [4.159, 7.739, 6.055], [2.293, 10.145, 9.637], [9.287, 8.924, 5.769]], "O": [[3.232, 6.607, 9.687], [1.587, 2.858, 3.969], [3.554, 1.142, 4.005], [5.917, 8.601, 0.872], [10.453, 5.453, 0.068], [1.706, 2.95, 6.634], [7.358, 7.886, 3.017], [10.595, 7.06, 8.561], [5.733, 4.677, 6.862], [1.484, 7.553, 0.801], [9.823, 2.531, 5.597], [3.96, 3.32, 5.615], [4.21, 3.376, 8.691], [9.825, 2.52, 8.246], [2.51, 2.714, 0.092], [3.767, 1.231, 7.04], [4.073, 3.036, 2.172], [9.083, 0.006, 8.264], [7.276, 5.603, 4.992], [5.083, 7.22, 7.431], [0.809, 5.515, 2.861], [0.416, 3.016, 1.628], [4.277, 9.28, 3.246], [1.02, 3.962, 8.841], [8.813, 5.375, 7.526], [6.073, 1.784, 9.252], [2.384, 7.66, 6.023], [3.251, 5.403, 7.52], [4.113, 9.511, 5.898], [3.441, 9.086, 0.002], [0.737, 9.959, 10.578], [6.673, 2.575, 1.442], [7.532, 2.391, 7.043], [5.077, 6.998, 4.757], [10.026, 5.052, 4.887], [1.208, 0.664, 8.441], [6.247, 2.948, 4.389], [3.538, 0.751, 9.642], [4.847, 0.801, 1.172], [8.893, 8.269, 9.931], [10.635, 9.332, 6.824], [5.881, 5.428, 2.725], [5.967, 0.761, 6.031], [6.984, 0.512, 3.338], [1.073, 5.514, 6.497], [8.764, 4.74, 2.532], [6.826, 6.205, 8.865], [9.265, 1.743, 0.073], [9.274, 10.016, 1.929], [7.708, 6.473, 0.654], [9.92, 7.633, 4.731], [8.419, 4.121, 10.154], [2.988, 5.402, 4.652], [5.339, 9.945, 8.237], [3.867, 6.881, 1.577], [1.667, 0.159, 2.492], [9.033, 10.652, 5.404], [8.96, 2.113, 3.282], [9.818, 7.541, 1.942], [1.897, 8.793, 8.57], [5.41, 4.556, 10.605], [7.353, 10.553, 0.094], [1.546, 0.515, 5.488], [7.904, 8.188, 6.484], [1.488, 8.365, 3.487]], "Si": [[3.073, 7.532, 0.373], [4.824, 10.595, 6.862]], "Zr": [[8.598, 6.404, 3.714], [5.219, 4.847, 4.552], [1.156, 6.536, 4.607], [8.205, 1.104, 1.686], [5.323, 10.19, 10.277], [7.952, 8.533, 1.068], [8.81, 6.163, 9.516], [0.487, 9.272, 1.816], [10.407, 9.135, 8.861], [4.67, 2.63, 0.073], [10.334, 3.583, 3.532], [1.86, 6.878, 7.982], [10.596, 0.812, 6.746], [10.228, 4.12, 6.921], [2.385, 2.34, 8.619], [7.851, 1.588, 5.048], [5.292, 7.673, 2.73], [7.009, 6.516, 6.823], [4.86, 5.519, 8.787], [2.656, 9.843, 4.226], [2.215, 2.15, 2.16], [8.126, 1.552, 9.003], [5.302, 1.566, 3.069], [10.41, 3.448, 10.353], [7.083, 4.638, 1.206], [5.504, 2.658, 7.125]]}}, "structure_relaxed_by_dft": {"cubic_cell_side_angstrom": 10.656, "positions_angstrom": {"Al": [[2.644, 4.51, 6.147], [0.339, 6.336, 1.417], [2.63, 1.991, 5.334], [4.165, 7.736, 6.059], [2.297, 10.159, 9.618], [9.289, 8.919, 5.772]], "O": [[3.229, 6.607, 9.685], [1.583, 2.846, 3.973], [3.551, 1.131, 4.018], [5.913, 8.6, 0.883], [10.432, 5.447, 0.073], [1.708, 2.952, 6.63], [7.357, 7.887, 3.016], [10.596, 7.049, 8.554], [5.739, 4.669, 6.859], [1.476, 7.549, 0.796], [9.814, 2.533, 5.593], [3.953, 3.319, 5.613], [4.192, 3.386, 8.689], [9.836, 2.514, 8.24], [2.472, 2.703, 0.085], [3.771, 1.233, 7.037], [4.055, 3.029, 2.161], [9.102, 0.008, 8.278], [7.284, 5.605, 4.983], [5.083, 7.224, 7.44], [0.81, 5.507, 2.852], [0.408, 3.011, 1.635], [4.272, 9.271, 3.262], [1.019, 3.984, 8.828], [8.801, 5.377, 7.518], [6.068, 1.807, 9.245], [2.39, 7.674, 6.005], [3.263, 5.415, 7.498], [4.117, 9.506, 5.907], [3.437, 9.092, 0.002], [0.747, 9.966, 10.572], [6.661, 2.575, 1.45], [7.532, 2.381, 7.045], [5.099, 6.992, 4.778], [10.028, 5.058, 4.885], [1.226, 0.659, 8.437], [6.241, 2.941, 4.393], [3.547, 0.766, 9.642], [4.845, 0.797, 1.176], [8.894, 8.269, 9.926], [10.641, 9.328, 6.824], [5.883, 5.425, 2.722], [5.969, 0.761, 6.028], [6.973, 0.506, 3.339], [1.081, 5.516, 6.485], [8.761, 4.732, 2.533], [6.817, 6.201, 8.868], [9.255, 1.757, 0.078], [9.271, 10.014, 1.921], [7.702, 6.471, 0.651], [9.918, 7.642, 4.724], [8.409, 4.113, 10.145], [3.001, 5.41, 4.643], [5.345, 9.945, 8.242], [3.861, 6.885, 1.581], [1.659, 0.152, 2.51], [9.036, 10.648, 5.414], [8.951, 2.103, 3.277], [9.815, 7.533, 1.944], [1.908, 8.785, 8.572], [5.404, 4.553, 10.606], [7.345, 10.559, 0.094], [1.551, 0.514, 5.501], [7.916, 8.183, 6.509], [1.487, 8.355, 3.478]], "Si": [[3.065, 7.535, 0.373], [4.83, 10.593, 6.864]], "Zr": [[8.606, 6.408, 3.707], [5.222, 4.839, 4.549], [1.171, 6.534, 4.586], [8.194, 1.097, 1.681], [5.317, 10.183, 10.28], [7.955, 8.529, 1.062], [8.801, 6.165, 9.507], [0.489, 9.272, 1.811], [10.412, 9.131, 8.857], [4.658, 2.629, 0.074], [10.32, 3.575, 3.534], [1.861, 6.876, 7.973], [10.593, 0.82, 6.747], [10.221, 4.132, 6.914], [2.384, 2.35, 8.613], [7.848, 1.587, 5.042], [5.296, 7.67, 2.732], [6.998, 6.514, 6.813], [4.854, 5.52, 8.79], [2.65, 9.826, 4.252], [2.203, 2.138, 2.155], [8.126, 1.559, 9.0], [5.295, 1.558, 3.069], [10.425, 3.449, 10.356], [7.083, 4.629, 1.2], [5.508, 2.656, 7.133]]}}, "run_times": ["melt and quench on the learned potential PET-MAD-S 1.6 (with VASP's single points, to correct its pressure), 6 runs (99 atoms): 3,775 to 8,749 s each on 4 vCPUs (AMD EPYC, Intel Xeon).", "r²SCAN+rVV10 relaxation in VASP, 6 runs (99 atoms): 194 to 811 s each on 16 vCPUs (AMD EPYC, Intel Xeon).", "r²SCAN response to a field in VASP, 4 runs (99 atoms): 1,444 to 2,459 s each on 16 vCPUs (AMD EPYC, Intel Xeon).", "r²SCAN+rVV10 force constants in VASP, 4 runs (99 atoms): 615 to 932 s each on 16 vCPUs (AMD EPYC, Intel Xeon).", "r²SCAN+rVV10 elastic constants in VASP, 4 runs (99 atoms): 598 to 1,149 s each on 16 vCPUs (AMD EPYC, Intel Xeon).", "HSE06 levels in VASP, 4 runs (99 atoms): 165 to 228 s each on 16 vCPUs (AMD EPYC, Intel Xeon).", "r²SCAN optical spectrum in VASP, 4 runs (99 atoms): 600 to 857 s each on 16 vCPUs (AMD EPYC, Intel Xeon).", "r²SCAN+rVV10 elastic constants in VASP, with no result, 2 runs: 830 to 972 s each on 16 vCPUs (AMD EPYC)."]}